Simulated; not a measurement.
{"formula": "Y2Pt4Ga3", "space_group": "Cmce", "property": "electric field gradients and quadrupole couplings", "method": {"name": "r²SCAN", "program": "dft", "known_error": "These runs use's own PAW data, which differ from the ground state's."}, "notes": ["The gradients are for atoms at rest. Vzz is the tensor's principal value of largest size. A coupling is the size of eQVzz/h, for the isotope's tabulated quadrupole moment Q (Stone, IAEA, INDC(NDS)-0833, 2021). A site's number counts its element's sites in the structure's order.", "Spin–orbit coupling is left out, which can move the gradients at and beside Pt. In our tests it moved some heavy elements' by next to nothing, and Bi's in Bi₂Se₃ by over half."], "caution": "Some of these results are doubtful; see the notes after them.", "structure": {"cell": {"a": 5.573, "b": 15.225, "c": 7.551}, "sites": [["Y", "8f", 0, 0.1069, 0.4089], ["Pt", "8e", 0.25, 0.4399, 0.25], ["Pt", "8f", 0, 0.1814, 0.0238], ["Ga", "4a", 0, 0, 0], ["Ga", "8e", 0.25, 0.269, 0.25]], "relaxed_in": "r²SCAN", "starting_structure": "a calculated one from the Alexandria database"}, "values": {"sites": {"Y": {"Vzz_1e21_V_per_m2": 3.34, "asymmetry": 0.17}, "Pt1": {"Vzz_1e21_V_per_m2": 15.0, "asymmetry": 0.94, "Vzz_axis": "at 50° to its shortest bond (to Ga)"}, "Pt2": {"Vzz_1e21_V_per_m2": -14.6, "asymmetry": 0.31, "Vzz_axis": "at 57° to its shortest bond (to Ga)"}, "Ga1": {"Vzz_1e21_V_per_m2": 8.08, "asymmetry": 0.67, "isotope": "69Ga", "quadrupole_coupling_size_MHz": 33.4, "highest_NQR_line_MHz": 17.9}, "Ga2": {"Vzz_1e21_V_per_m2": 5.65, "asymmetry": 0.55, "isotope": "69Ga", "quadrupole_coupling_size_MHz": 23.4, "highest_NQR_line_MHz": 12.3}}}, "ground_state": {"method": "r²SCAN", "program": "dft", "energy_above_hull_meV_per_atom": 6, "magnetic_order": "none"}, "notes_on_the_results": {"notes": ["By Löwdin's projections in the DFT code, Pt1's d orbitals hold 9.01 electrons, and dxy + dx²−y² − (dxz + dyz)/2 − dz² is 0.00, with z along the axis of Vzz; Pt2's d orbitals hold 9.00 electrons, and dxy + dx²−y² − (dxz + dyz)/2 − dz² is +0.07, with z along the axis of Vzz. These counts move charge from anions to cations, so they compare only between sites with like neighbours, and to about 0.03 electron. A positive imbalance makes Vzz more positive, but uneven p orbitals, which aren't counted, often outweigh it.", "The gradient at Pt1 and Pt2 is what is left of large parts that cancel.", "At Y, Ga1 and Ga2, a coarser mesh of k-points may change the gradient by up to a quarter, or by 0.04 × 10²¹ V/m² where it is small.", "We haven't compared a gradient at Pt1 and Pt2 with measurement, so the known error doesn't cover it.", "Where the asymmetry is near 1, Vzz's sign and axis say little."]}, "run_times": {"this_property": ["r²SCAN single point with electric field gradients (18 atoms, 672 k-points): 3.6 min on 4 vCPUs (Intel Xeon).", "r²SCAN single point with electric field gradients on a coarser k-mesh as a check (18 atoms, 320 k-points): 1.9 min on 4 vCPUs (Intel Xeon).", "r²SCAN single point (18 atoms, 320 k-points): 27 s on 16 vCPUs (AMD EPYC).", "Together these used 29 vCPU-minutes."]}}